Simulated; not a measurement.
{"material": "amorphous SiO₂/largely crystalline HfO₂ with an oxide layer of Y, at 3.6×10¹⁴ cations/cm²", "family": "thinner and thicker dipole layers between amorphous silica and largely crystalline hafnia", "design": {"dopant": "Y", "codopant": null, "share": 50, "cations": 4}, "added_cations_1e14_per_cm2": {"Y": 3.63}, "method": "Learned potentials made this structure. NEP89 quenched the two films, and PET-MAD relaxed them, and then, with every mass set to 25 u, melted the middle of the stack at 5000 K, held it at 3200 K for 4.5 ps, cooled it to 1400 K in 9 ps and then to 100 K, and relaxed it. r²SCAN at 500 eV (PAW, Γ point, dipole correction) then relaxed it for up to 12 steps, towards 0.12 eV/Å. Atoms tagged 0 stayed where the potentials put them, and those tagged 2 moved as one body. The undoped stacks' and crystalline oxides' values were calculated beforehand in the DFT code, with the same PAW files. A threshold shift is the vacuum step of a blank, which is the same stack with a layer of HfO₂, less this stack's. The blank's layer has as many cations as this one. What HSE06 adds to the blank is taken from a blank with eight. No cell was tested for whether bonds still join the silica to the hafnia.", "check_against_measurements": "At this dose the method failed its check. With La, Al and Y, mean shifts from the blank were 0.165 V off, where predicting no shift gives 0.166, though the three came out in the measured order. From the stack with no layer, which wasn't the check's zero, they were 0.05 V off. The measured values were interpolated or scaled from other doses, and the other elements and quantities are unchecked at this one. Measured with Y alone, in other stacks: −0.14 V for 0.1 nm of its oxide, and −0.22 V for 0.7 nm (Zheng et al., IEEE Transactions on Electron Devices, 2022).", "limits": "There is no silicon channel, gate metal or fixed charge, and the layer was put at the interface by hand. The potentials have no explicit long-range electrostatics. PET-MAD's energies favour large dipoles more than r²SCAN's do, so it probably exaggerates differences between layers. The slab's free faces can set its gap. The melt's height is fixed by an assumed volume for each oxide, which the added thickness mostly repeats.", "note": "This is one small glass. Its step scatters from glass to glass by 0.6 to 1.2 V, depending on the layer, so only the mean of many is a prediction. A state's shares are as the DFT code divides it among the atoms, and another division would give other shares.", "zero_of_the_shifts": "The blank only adds HfO₂ to HfO₂, which should shift nothing, yet its vacuum step lies 0.21 ± 0.05 V from that of the stack with no layer, for an unknown cause. So the zero of these shifts is unsure by about that much, and those from the blank were mostly more negative than the measured ones. This layer's mean shift is negative from the blank and positive from the stack with no layer, so the calculation doesn't show which way it moves a threshold.", "threshold_shift_of_all_cells_V": {"mean": -0.165, "standard_error": 0.071, "cells": 128, "mean_from_the_stack_with_no_layer": 0.048}, "r2SCAN": {"vacuum_step_hafnia_less_silica_eV": -1.655, "slab_gap_eV": 4.243, "highest_filled_state_shares": {"O": 0.95, "Si": 0.0, "Hf": 0.05, "Y": 0.0}, "lowest_empty_state_shares": {"O": 0.4, "Si": 0.0, "Hf": 0.59, "Y": 0.0}, "threshold_shift_V": 0.312, "largest_force_left_eV_per_angstrom": 0.107, "dopants": {"Y": {"effective_coordination_number": 4.76, "oxygen_bond_angstrom": 2.234, "share_of_its_oxygens_on_Si": 0.86, "share_of_its_oxygens_on_Hf": 0.29}}, "Si_O_Si_bridges": 40, "oxygens_on_one_Si": 16, "O_O_bonds": 0}, "structure_from_the_learned_potentials": {"cell_angstrom": [10.5, 10.5, 28.0], "elements": "O O O O O Si Si O Si Si Si O Si Si O O O Si O Si Si O O Si Si Si O O O O O Si O O O O O O O O Si O O O Si O O O O O O O O Si O O O Si Si O Si Si Si O Si O Si O O O O O Hf O O O Hf O Hf O O O O O O O Hf O O O Hf Hf O O O O Hf O O O O O O Hf Hf O Hf O Hf O O Hf O O Hf Hf O O Hf O Hf O Hf O Hf O Hf O O Hf O Hf O O Hf O O O O O O O Hf Hf Y O O Y O Y Y O O O", "tags": "1010110000001111001011010011000100110011101000010101110010110100101101102112222212121122122122212121111111122221112221122112111222121212212112111111111111", "positions_angstrom": [[0.51, 5.968, 12.939], [6.463, 9.793, 5.286], [7.63, 4.134, 12.029], [7.145, 3.904, 5.666], [6.565, 3.742, 16.778], [9.2, 0.813, 8.982], [5.062, 9.721, 6.124], [4.737, 3.018, 6.21], [2.286, 0.317, 6.203], [1.471, 7.931, 7.472], [6.609, 5.971, 8.559], [3.157, 4.156, 7.94], [3.685, 3.321, 14.699], [8.064, 5.342, 11.085], [1.166, 8.216, 9.038], [4.63, 2.042, 14.26], [5.326, 6.929, 8.184], [5.747, 4.28, 6.401], [4.458, 4.599, 14.128], [3.699, 2.698, 7.399], [0.335, 9.063, 10.125], [4.986, 2.353, 11.498], [3.79, 0.089, 5.567], [5.534, 1.617, 12.912], [8.681, 3.822, 6.234], [6.807, 9.943, 8.553], [9.498, 9.836, 9.657], [5.536, 0.029, 12.739], [4.597, 8.189, 6.014], [6.177, 4.528, 7.952], [0.676, 4.201, 8.578], [4.024, 2.002, 10.194], [8.748, 3.639, 7.854], [8.982, 10.395, 5.346], [2.158, 3.207, 14.167], [6.832, 5.875, 10.158], [1.889, 9.407, 6.915], [8.011, 6.479, 7.838], [9.714, 2.16, 9.763], [7.581, 0.86, 8.886], [2.194, 4.24, 9.254], [4.516, 2.015, 8.618], [7.053, 2.078, 13.332], [9.978, 0.842, 7.562], [9.97, 1.032, 5.947], [5.452, 10.163, 7.663], [8.366, 7.775, 5.523], [2.658, 2.928, 10.184], [2.732, 6.909, 7.22], [3.064, 8.686, 11.314], [0.962, 0.732, 5.339], [2.439, 0.327, 12.872], [3.693, 0.43, 10.463], [2.577, 10.228, 11.414], [9.45, 2.54, 5.587], [2.49, 1.681, 7.077], [8.53, 6.61, 11.985], [7.912, 9.303, 5.864], [9.946, 7.153, 12.557], [6.486, 9.126, 9.874], [9.066, 6.73, 6.578], [8.179, 3.239, 13.271], [4.341, 6.862, 6.874], [4.889, 5.607, 5.97], [0.023, 0.82, 16.574], [9.337, 5.275, 5.896], [9.743, 3.668, 9.114], [0.226, 7.916, 11.302], [0.046, 7.358, 6.908], [2.424, 5.526, 10.16], [9.275, 4.795, 10.174], [7.828, 9.237, 7.498], [9.532, 9.399, 21.174], [2.636, 6.211, 15.312], [3.892, 0.586, 16.988], [0.145, 0.65, 20.895], [6.863, 7.649, 22.266], [5.712, 2.399, 22.705], [4.272, 2.397, 21.185], [2.904, 9.391, 22.647], [9.229, 9.341, 19.08], [0.46, 5.9, 22.711], [1.025, 0.305, 17.735], [5.712, 5.903, 22.705], [4.24, 2.358, 18.899], [0.14, 10.246, 15.314], [6.864, 4.15, 22.271], [2.903, 5.894, 22.659], [3.856, 9.549, 19.015], [0.145, 4.148, 20.898], [9.529, 2.4, 21.177], [8.212, 7.574, 18.622], [2.867, 0.648, 20.7], [5.392, 4.147, 20.889], [2.904, 2.39, 22.664], [9.78, 8.256, 13.69], [9.531, 5.9, 21.174], [1.665, 2.737, 18.731], [0.46, 2.397, 22.714], [4.411, 7.141, 12.82], [9.186, 4.169, 17.154], [9.005, 0.773, 17.067], [4.282, 7.875, 16.408], [5.46, 2.086, 17.109], [2.58, 6.866, 17.146], [1.026, 7.985, 17.013], [10.077, 8.199, 15.679], [5.394, 7.646, 20.879], [4.275, 5.896, 21.184], [2.87, 7.635, 20.699], [8.151, 2.403, 22.643], [7.87, 5.595, 16.015], [6.756, 2.074, 18.733], [3.788, 5.871, 18.664], [1.612, 7.645, 22.284], [1.61, 4.144, 22.29], [8.12, 4.149, 20.686], [8.404, 7.902, 16.662], [3.184, 4.028, 18.328], [8.12, 0.654, 20.686], [6.861, 0.65, 22.268], [1.584, 5.016, 17.451], [2.668, 0.797, 18.595], [8.151, 9.4, 22.635], [0.115, 4.134, 18.545], [9.353, 2.629, 19.126], [7.849, 0.286, 18.529], [2.868, 4.137, 20.706], [0.461, 9.397, 22.712], [4.277, 9.396, 21.177], [6.408, 0.33, 16.891], [1.612, 0.645, 22.286], [9.799, 6.177, 15.482], [0.148, 7.65, 20.89], [4.576, 6.487, 14.634], [5.712, 9.399, 22.698], [8.152, 5.903, 22.638], [0.426, 2.227, 15.867], [8.122, 7.647, 20.683], [6.48, 6.526, 15.062], [7.23, 5.859, 18.072], [5.39, 0.649, 20.883], [7.687, 3.851, 18.526], [5.035, 9.397, 17.44], [2.371, 6.686, 11.852], [1.13, 10.343, 10.703], [3.787, 3.351, 16.401], [0.845, 1.322, 13.815], [8.327, 4.22, 14.559], [0.219, 4.364, 14.778], [5.285, 8.841, 11.559], [9.653, 5.88, 19.112], [6.68, 8.985, 18.596], [9.739, 2.724, 13.19]]}, "structure_after_r2SCAN": {"cell_angstrom": [10.5, 10.5, 28.0], "elements": "O O O O O Si Si O Si Si Si O Si Si O O O Si O Si Si O O Si Si Si O O O O O Si O O O O O O O O Si O O O Si O O O O O O O O Si O O O Si Si O Si Si Si O Si O Si O O O O O Hf O O O Hf O Hf O O O O O O O Hf O O O Hf Hf O O O O Hf O O O O O O Hf Hf O Hf O Hf O O Hf O O Hf Hf O O Hf O Hf O Hf O Hf O Hf O O Hf O Hf O O Hf O O O O O O O Hf Hf Y O O Y O Y Y O O O", "tags": "1010110000001111001011010011000100110011101000010101110010110100101101102112222212121122122122212121111111122221112221122112111222121212212112111111111111", "positions_angstrom": [[0.452, 6.033, 12.87], [6.463, 9.793, 5.286], [7.498, 4.112, 11.907], [7.145, 3.904, 5.666], [6.241, 3.841, 16.52], [9.176, 0.841, 8.968], [5.062, 9.721, 6.124], [4.737, 3.018, 6.21], [2.286, 0.317, 6.203], [1.471, 7.931, 7.472], [6.609, 5.971, 8.559], [3.157, 4.156, 7.94], [3.481, 3.442, 14.535], [8.021, 5.345, 11.051], [1.17, 8.252, 9.027], [4.508, 2.165, 14.265], [5.326, 6.929, 8.184], [5.747, 4.28, 6.401], [4.259, 4.69, 13.919], [3.699, 2.698, 7.399], [0.302, 9.1, 10.082], [4.926, 2.385, 11.506], [3.79, 0.089, 5.567], [5.44, 1.676, 12.935], [8.681, 3.822, 6.234], [6.807, 9.943, 8.553], [9.455, 9.86, 9.638], [5.425, 0.084, 12.815], [4.597, 8.189, 6.014], [6.177, 4.528, 7.952], [0.676, 4.201, 8.578], [3.999, 2.022, 10.186], [8.748, 3.639, 7.854], [8.982, 10.395, 5.346], [1.984, 3.276, 13.97], [6.802, 5.911, 10.146], [1.889, 9.407, 6.915], [8.011, 6.479, 7.838], [9.7, 2.176, 9.763], [7.56, 0.88, 8.858], [2.188, 4.245, 9.239], [4.516, 2.015, 8.618], [6.946, 2.145, 13.364], [9.978, 0.842, 7.562], [9.97, 1.032, 5.947], [5.452, 10.163, 7.663], [8.366, 7.775, 5.523], [2.628, 2.934, 10.17], [2.732, 6.909, 7.22], [2.977, 8.745, 11.306], [0.962, 0.732, 5.339], [2.35, 0.415, 12.842], [3.662, 0.452, 10.464], [2.509, 10.285, 11.402], [9.45, 2.54, 5.587], [2.49, 1.681, 7.077], [8.476, 6.593, 11.978], [7.912, 9.303, 5.864], [9.884, 7.2, 12.48], [6.48, 9.157, 9.892], [9.066, 6.73, 6.578], [8.073, 3.294, 13.187], [4.341, 6.862, 6.874], [4.889, 5.607, 5.97], [-0.33, 1.005, 16.392], [9.337, 5.275, 5.896], [9.738, 3.683, 9.114], [0.157, 7.932, 11.218], [0.046, 7.358, 6.908], [2.424, 5.548, 10.113], [9.258, 4.82, 10.159], [7.828, 9.237, 7.498], [9.085, 9.526, 20.954], [2.428, 6.202, 15.165], [3.501, 0.72, 16.752], [-0.303, 0.776, 20.675], [6.416, 7.775, 22.045], [5.265, 2.526, 22.484], [3.825, 2.524, 20.965], [2.457, 9.517, 22.427], [8.808, 9.478, 18.857], [0.012, 6.026, 22.49], [0.618, 0.428, 17.569], [5.265, 6.029, 22.484], [3.842, 2.463, 18.691], [-0.195, 10.426, 15.143], [6.417, 4.276, 22.05], [2.455, 6.02, 22.438], [3.47, 9.666, 18.778], [-0.302, 4.274, 20.678], [9.082, 2.526, 20.957], [7.765, 7.717, 18.407], [2.42, 0.774, 20.479], [4.945, 4.274, 20.668], [2.456, 2.516, 22.443], [9.698, 8.36, 13.55], [9.083, 6.026, 20.953], [1.275, 2.851, 18.525], [0.013, 2.523, 22.494], [4.304, 7.236, 12.75], [8.85, 4.294, 16.965], [8.636, 0.993, 16.842], [4.039, 7.941, 16.218], [5.112, 2.214, 16.841], [2.328, 6.955, 16.954], [0.882, 8.189, 16.767], [9.86, 8.375, 15.538], [4.946, 7.772, 20.659], [3.828, 6.022, 20.964], [2.422, 7.762, 20.479], [7.704, 2.53, 22.422], [7.736, 5.766, 15.803], [6.357, 2.211, 18.494], [3.454, 5.96, 18.52], [1.165, 7.771, 22.064], [1.163, 4.271, 22.07], [7.673, 4.276, 20.465], [8.164, 8.008, 16.477], [2.806, 4.128, 18.153], [7.672, 0.78, 20.465], [6.414, 0.776, 22.048], [1.223, 5.163, 17.295], [2.288, 0.915, 18.374], [7.704, 9.526, 22.415], [-0.26, 4.264, 18.372], [8.944, 2.76, 18.914], [7.47, 0.443, 18.287], [2.42, 4.264, 20.486], [0.014, 9.524, 22.491], [3.83, 9.522, 20.956], [6.051, 0.453, 16.651], [1.165, 0.772, 22.066], [9.656, 6.339, 15.344], [-0.299, 7.776, 20.67], [4.419, 6.552, 14.53], [5.265, 9.526, 22.478], [7.705, 6.03, 22.417], [0.181, 2.39, 15.723], [7.675, 7.774, 20.463], [6.329, 6.634, 14.814], [6.867, 5.99, 17.789], [4.943, 0.776, 20.663], [7.302, 3.988, 18.278], [4.651, 9.552, 17.198], [2.312, 6.721, 11.786], [1.075, 10.392, 10.668], [3.464, 3.516, 16.222], [0.686, 1.421, 13.674], [8.241, 4.361, 14.395], [0.128, 4.519, 14.667], [5.216, 8.937, 11.551], [9.227, 6.005, 18.902], [6.275, 9.128, 18.357], [9.614, 2.792, 13.042]]}, "run_times": ["melt and quench of 2 cells with the learned potential PET-MAD, 64 runs (154 atoms): 2,004 to 4,438 s each on 4 vCPUs (AMD EPYC, Intel Xeon).", "r²SCAN relaxation, 128 runs (154 atoms): 98 to 738 s each on 16 vCPUs (AMD EPYC, Intel Xeon).", "HSE06 single point, 4 runs (154 atoms): 364 to 607 s each on 16 vCPUs (AMD EPYC)."]}